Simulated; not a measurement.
{"formula": "Mg5ZnO6", "space_group": "C2/m", "property": "point defect", "of": {"defect": "interstitial H"}, "method": {"name": "HSE06 supercell at one k-point, with the atoms held where r²SCAN left them after a search in PBEsol, and corrected for its size", "program": "VASP 6.6.1, with our DFT code for the band gap and the permittivities, and pydefect 0.10.1 for the correction"}, "notes": ["Charges from +1 to −1 were calculated, in a supercell of 96 atoms whose images lie 10.3 Å apart. There, at one mean-value k-point, away from Γ, VASP relaxed twelve defect structures with PBEsol, and then, with r²SCAN, the best at each charge that the defect held. A relaxation stops, often at its first step in the second functional, once it is predicted to gain under 4 meV more in the first or 8 meV in the second, and that gain is counted. One that runs out of steps may have up to 50 meV left. The size correction (after Kumagai and Oba) uses a static permittivity of 11.3 to 11.4 by axis.", "Only its likeliest places were calculated, so a lower one may have been missed. Only the nearest neighbours are listed, so longer bonds may be left out.", "The remaining notes are on the crystal's structure and ground state.", "The gap in r²SCAN is typically 20 to 30% too narrow, by our tests."], "caution": "Some of these results are doubtful; see the notes after them.", "values": {"host_band_gap_eV": 5.5, "stable_charges": null, "transition_levels": [{"charges": "+1/-1", "above_valence_band_eV": null, "below_conduction_band_eV": null}]}, "structure": {"cell": {"a": 5.164, "b": 8.94, "c": 5.163, "beta": 109.51}, "sites": [["Mg", "2a", 0, 0, 0], ["Mg", "4g", 0, 0.3346, 0], ["Mg", "4h", 0, 0.1669, 0.5], ["Zn", "2d", 0, 0.5, 0.5], ["O", "4i", 0.2467, 0, 0.7535], ["O", "8j", 0.2472, 0.1687, 0.2479]], "relaxed_in": "r²SCAN", "starting_structure": "a calculated one from the Alexandria database"}, "ground_state": {"method": "r²SCAN", "program": "our DFT code", "energy_above_hull_meV_per_atom": 15, "magnetic_order": "none"}, "notes_on_the_results": {"notes": ["VASP then ran HSE06 on three of the defect's structures and on the perfect cell, with the atoms held. Those are the states that were stable in r²SCAN or might become so, and the hybrid hasn't tested any other charge. The valence-band top is the perfect cell's highest level, moved by r²SCAN's step from its k-point to the true top, and the gap of 5.5 eV is HSE06's by our DFT code.", "As the Fermi level rises through the gap, the defect's charge seems to go from +1 to −1. (+1/−1) isn't settled: at a charge of 0, the study in r²SCAN, with self-interaction taken out, traps its electron, and the hybrid binds it less than that study does, and by under 0.6 eV if at all, on a structure from that study. Whatever that state's energy, the charges +1 and −1 cross 4.37 eV above the valence-band top and 1.13 eV below the conduction-band bottom, so the donor level is at least that deep. The charge of −1 may not be stable at all, since the state at a charge of 0 may lie lower.", "Counting from the valence-band top, the study from r²SCAN's energies, in the same gap, has (+1/0) at 3.98 eV; (0/−1) unsettled at 4.77 eV. That study's energy at a charge of 0 isn't plain r²SCAN's, whose self-interaction tends to spread a carrier. The trapped electron's energy is taken from its orbital, as calculated in the same structure without that carrier. Not all of that study's levels are settled.", "At a charge of +1, it has 1 O at 0.96 Å. At a charge of −1, it has 1 Zn at 1.52 Å and 3 Mg at 1.89 Å.", "With self-interaction taken out, the study in r²SCAN traps an electron 1.53 eV from the conduction-band bottom, at a charge of 0. Methods can differ by half an eV or more on such a carrier, even on one structure.", "These further numbers aren't settled. A state at a charge of 0 isn't counted, since a carrier is bound less than in r²SCAN with its self-interaction taken out. If it is counted, then by HSE06's own states, at +1, 0 and −1, the metastable (+1/0) lies 0.46 eV below the conduction-band bottom.", "HSE06 often makes so wide a gap too narrow, by a few tenths of an eV or, in the widest, by over 2 eV, so levels may lie further from one edge or both than is given, and one just inside the true gap may be missed."], "on_the_method": {"known_error": "This sort of defect wasn't checked systematically, but donors' levels deeper than 0.1 eV were 0.3 eV from measured ones on average, and anion vacancies' 0.5 eV."}}, "run_times": {"this_property": ["Our DFT code, r²SCAN single point (12 atoms, 84 k-points): 6 s on 4 vCPUs (AMD EPYC).", "Our DFT code, HSE06 single point with band energies (12 atoms, 60 k-points, bands at 2 k-points): 35 s on 16 vCPUs (AMD EPYC).", "Our DFT code, r²SCAN single point with band energies (12 atoms, 192 k-points, bands at 4 k-points): 11 s on 4 vCPUs (AMD EPYC).", "Our DFT code, r²SCAN DFPT Γ-point phonons, permittivity and Born charges with their ground state (12 atoms, 84 k-points, further k-points of its own for the field's response): 22 s on 16 vCPUs (AMD EPYC).", "pydefect, finite-size charge corrections, 19 runs: 2 to 3 s each on 4 vCPUs, summing to 42 s.", "Its runs, timed or not, include those on the perfect crystal, and the semilocal search for the defect's structures."]}}